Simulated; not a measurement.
{"formula": "Zn2SnSiAs4", "space_group": "I-42m", "property": "spin–orbit splittings at the band edges", "method": {"name": "r²SCAN with spin–orbit coupling", "program": "dft", "known_error": "In our tests on 11 semiconductors with no atom heavier than tellurium, r²SCAN's split-off energies were typically 5% under the measured ones (in Carrier and Wei, arXiv:cond-mat/0403409), while its gaps are usually too narrow, and its spin splittings have had only one test against measurement (Sakano et al., arXiv:1205.3005)."}, "notes": ["The bands, and so the gap, were made self-consistent with spin–orbit coupling, with no atom moved.", "Coordinates of k are in the reciprocal axes of the conventional cell."], "caution": "Some of these results are doubtful; see the notes after them.", "structure": {"cell": {"a": 5.702, "c": 11.431}, "sites": [["Zn", "4d", 0, 0.5, 0.25], ["Sn", "2a", 0, 0, 0], ["Si", "2b", 0, 0, 0.5], ["As", "8i", 0.2297, 0.2297, 0.3697]], "relaxed_in": "r²SCAN", "starting_structure": "a calculated one from the Alexandria database"}, "values": {"r²SCAN_gap_without_the_coupling_eV": 0.38, "r²SCAN_gap_with_the_coupling_eV": 0.3, "valence_top_at": "Γ", "conduction_bottom_at": "zone-boundary point k = (0.5, 0.5, 0)", "valence_split_off_energy_eV": 0.28, "valence_spin_splitting_meV": 0, "valence_spin_splitting_coefficient_α_eV_Å": 0.15, "conduction_spin_splitting_meV": 0, "conduction_spin_splitting_coefficient_α_eV_Å": 0.2}, "ground_state": {"method": "r²SCAN", "program": "dft", "energy_above_hull_meV_per_atom": 15, "magnetic_order": "none"}, "notes_on_the_results": {"notes": ["In so narrow a gap the coupling may have inverted the bands, which this calculation doesn't check.", "r²SCAN's gap with the coupling, 0.30 eV, is well under HSE06's with spin–orbit coupling, 0.65, which can make the spin splittings many times too large.", "Without the coupling, the valence edge at Γ has three levels within 199 meV. With it, the second pair of levels there lies 94 meV lower than the first, and the third 383 meV lower. That fits one threefold level which the crystal field has split, with a split-off energy of 283 meV, though the levels' orbitals weren't examined.", "Without the coupling, the conduction edge isn't a threefold level that lies clear of the other bands, so it gets no split-off energy.", "Spins at the valence edge: the band's two branches lie within 1 meV of each other. Near Γ they part by 2αk, with a linear coefficient α of 0.15 eV Å across [0 0 1] and next to nothing along it. The two branches carry next to no spin.", "Spins at the conduction edge: the band's two branches lie within 1 meV of each other. Near the zone-boundary point k = (0.5, 0.5, 0) they part by 2αk, with a linear coefficient α of 0.20 eV Å along [1 1 0], 0.15 along [1 −1 0], and next to nothing at right angles to both. The spins circle round the point at right angles to k, in Rashba's pattern. Their component along any one axis makes up at most 64% of their squared length, with each direction of k weighted by its splitting squared. By the same measure, Rashba's pattern makes up 98%. The points that are equivalent to it, or nearly, have other axes, and over them all the share is 50%.", "The remaining notes are on the crystal's structure and ground state.", "In r²SCAN, a gap as narrow as this crystal's is often half the real one, or less."]}, "run_times": {"this_property": ["r²SCAN+SOC single point with band energies (8 atoms, 75 k-points, with a search for the band edges over many further k-points): 62 s on 16 vCPUs (AMD EPYC)."]}}